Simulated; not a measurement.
{"formula": "Sc6Ni2Sb", "space_group": "Immm", "property": "a calculation that gave no result", "of": {"calculation": "the spins' linear response", "settings": {"transition": "Curie", "functional": "r2SCAN"}}, "method": {"name": "the spins' linear response, for the crystal as relaxed in r²SCAN", "program": "dft"}, "caution": "The crystal's structure or ground state is in some doubt; see the notes after the results.", "structure": {"cell": {"a": 8.753, "b": 8.961, "c": 9.444}, "sites": [["Sc", "8l", 0, 0.2867, 0.2293], ["Sc", "8m", 0.1946, 0, 0.1748], ["Sc", "8n", 0.2966, 0.3173, 0], ["Ni", "4g", 0, 0.1464, 0], ["Ni", "4i", 0, 0, 0.37], ["Sb", "2b", 0, 0.5, 0.5], ["Sb", "2d", 0.5, 0, 0.5]], "relaxed_in": "r²SCAN", "starting_structure": "a calculated one from the Alexandria database"}, "ground_state": {"method": "r²SCAN", "program": "dft", "energy_above_hull_meV_per_atom": 50, "magnetic_order": "ferromagnetic"}, "notes_on_the_results": {"notes": ["The calculation in r²SCAN gave no ordering temperature. The response couldn't be completed, as happens where a moment dies on the finer mesh or the state is unstable, so there are no values.", "The remaining notes are on the crystal's structure and ground state.", "DFT often gives a metal weak moments that the real one lacks, so this one's may not be real."]}, "run_times": {"this_calculation": ["r²SCAN single point (18 atoms, 45 k-points, spin-polarised, light settings): 58 s on 4 vCPUs (Intel Xeon).", "r²SCAN single point with exchange couplings, stopped by an error (18 atoms, 256 k-points, spin-polarised): 26 min on 16 vCPUs (Intel Xeon).", "Together these used 7.1 vCPU-hours."]}}